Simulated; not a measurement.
{"formula": "Sc8Ni2Au", "space_group": "C2/m", "property": "plasma frequency and Fermi velocity", "method": {"name": "r²SCAN", "program": "The DFT code and BoltzTraP2 26.3.1", "known_error": "In our tests on 28 metals, its plasma frequencies missed the measured ones by 13% in the median and were mostly too high, most of all in the magnets Fe and FeSn, at 1.7 and 2.6 times the measured."}, "notes": ["BoltzTraP2 interpolated the bands from 300 irreducible k-points. The sums over the Fermi surface are at 300 K, without spin–orbit coupling. The plasma frequency is Drude's, unscreened. All electrons are taken to have one mean free path λ, which isn't calculated. Correlations that make electrons heavier are left out.", "These are the figures of the magnetic order that is given, and can change much with that order.", "The remaining notes are on the crystal's structure and ground state.", "r²SCAN can give a metal moments that are too large, or that the real one lacks, and can choose the wrong order."], "structure": {"cell": {"a": 16.517, "b": 3.362, "c": 8.415, "beta": 101.8}, "sites": [["Sc", "4i", 0.1581, 0, 0.5026], ["Sc", "4i", 0.1818, 0, 0.8811], ["Sc", "4i", 0.3705, 0, 0.8352], ["Sc", "4i", 0.4697, 0, 0.3011], ["Ni", "4i", 0.2534, 0, 0.2791], ["Au", "2a", 0, 0, 0]], "relaxed_in": "r²SCAN", "starting_structure": "a calculated one from the Alexandria database"}, "values": {"plasma_frequency_eV": 2.07, "rms_fermi_velocity_1e5_m_per_s": 2.12, "resistivity_times_mean_free_path_1e-16_ohm_m2": 25.9, "lowest_plasma_frequency_eV": 1.13, "highest_plasma_frequency_eV": 2.96, "resistivity_times_mean_free_path_along_best_axis_1e-16_ohm_m2": 13.8, "resistivity_times_mean_free_path_along_worst_axis_1e-16_ohm_m2": 68.0}, "ground_state": {"method": "r²SCAN", "program": "dft", "energy_above_hull_meV_per_atom": 97, "magnetic_order": "antiferromagnetic"}, "notes_on_the_results": {"notes": ["The plasma frequency is 2.96 eV along b, 1.67 at 20° from the normal to the ab plane and 1.13 at 4° from [10−1], with a root mean square of 2.07. On their own k-mesh, these sums have 0.76 states per eV and atom at the Fermi level.", "The resistivity times λ is 13.8 × 10⁻¹⁶ Ω m² along b, 34.9 at 19° from the normal to the ab plane and 68.0 at 19° from a, with a harmonic mean of 25.9."]}, "run_times": {"this_property": ["r²SCAN single point with band energies, 3 runs (11 atoms, 450 k-points, spin-polarised): from 81 s (bands at 300 k-points) to 2.9 min (bands at 104 k-points) on 16 vCPUs, summing to 6.0 min.", "BoltzTraP2, band interpolation and Boltzmann transport, 2 runs (11 atoms): 4 s (16 bands, 104 irreducible k-points) and 4 s (18 bands, 300 irreducible k-points) on 4 vCPUs (AMD EPYC).", "Together these used 97 vCPU-minutes."]}}